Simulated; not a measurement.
{"fragment": "C2H5", "formula": "C2H5", "face": "tetragonal WSi₂(112)", "about": "Part of a network of reactions for the thermal atomic layer deposition of WSi2 on itself. The slab was cut from the crystal at rev-vdW-DF2's lattice (a = 3.226, c = 7.858 Å), and is 8.4 Å thick, with its lowest 57% of atoms held and Si outermost. In rev-vdW-DF2 it had the lowest surface energy of 19 endings of 9 low-index faces that aren't polar, each in its smallest cell, at chemical potentials midway between those of the film's equilibria with its two neighbouring solids. In rev-vdW-DF2's tests of this slab with Cl, CO and an adatom, a finer k-mesh than the energies' moved an energy of adsorption by up to 0.005 eV (0.3%), a wider cell (where the site was the same) by 0.04 eV (2.4%), and more held layers by 0.09 eV (5.5%), where the percentages are of those energies' mean size. Its outer atoms shift off their symmetric places, in patterns that lie within 0.02 eV a cell of one another. The film is taken to be this form of the crystal, though it may grow in another, or be amorphous.", "method": "Plane-wave PAW DFT. rev-vdW-DF2 made the structures and vibrations, from starts that learned potentials proposed, and r²SCAN+rVV10, optB88-vdW and RPBE are single points on those structures. optB88-vdW is close kin to rev-vdW-DF2, so their agreement shows little, and RPBE has no dispersion, so it binds large fragments too weakly. A star marks what is adsorbed. Each fragment is alone in its cell on a clean face, where a film that grows is crowded and rough. Energies are electronic, with no zero-point energy unless they say so. The slab is W24Si60, with its lowest 48 atoms held, in a cell of 1.24 nm² by 25 Å, with a dipole correction. Its k-mesh is 2×2 shifted for structures and 3×3 for energies, which are extrapolated from a Gaussian smearing of 0.2 eV. Each energy had a search for lower electronic states. rev-vdW-DF2's also tested for a magnet, and the other methods have spin only where it found one. Free molecules and solids were relaxed in rev-vdW-DF2 too, in cells and meshes of their own, and each method has one cutoff for them and the slab. Atoms count as bonded within 1.22 times the sum of their covalent radii plus 0.1 Å, and hollows of different stacking aren't told apart. Wavenumbers are with the slab held still, so by the reduced mass the stretch of a bond to one of its atoms is too low, by up to about half where that atom is much the lighter.", "search": "The learned potential PET-MAD relaxed 40 starts, which were made by docking it at random sites. It then tried 16 changes to the lowest. Another learned potential relaxed 96 more starts. DFT relaxed 4 of the proposed structures.", "known_errors": ["Against 9 binding energies of H, O and small molecules on Ru, Rh and Ir, derived from measurements, the mean absolute error was 0.33 eV (29% of the mean size) in rev-vdW-DF2, 0.49 (43%) in r²SCAN+rVV10, 0.33 (29%) in optB88-vdW and 0.29 (25%) in RPBE. In rev-vdW-DF2, all of them were too strong. RPBE's error is mostly that of NH₃ and two alkanes, which it binds too weakly or not at all. In rev-vdW-DF2, 7 differences between them of over 0.2 eV (0.61 on average) were 25% off, and 100% had the right sign. So rev-vdW-DF2 missed our pass mark (0.2 eV and 25%, with differences under 50% off and 85% right in sign). Trends between faces are barely tested. No measured case had a halogen, a precursor or a large ligand, or was on Mo or a compound.", "A random 75 early fragments were searched again, about three times as hard and from another seed. In rev-vdW-DF2 that found a state over 0.1 eV lower (3% of a mean formation energy) in 6 of them, by at most 0.8 eV. The larger ones among them had had about 50 to 65 starts on PET-MAD, where later ones have 112."], "first_starts_that_became_something_else_on_PET-MAD": {"C2H4* + H*": 1}, "formation_energy_eV": {"reaction": "2 CH4(g) → C2H5* + 1.5 H2(g)", "rev-vdW-DF2": 0.16, "r²SCAN+rVV10": 0.18, "optB88-vdW": 0.13, "RPBE": 0.71, "range": "0.58 eV, 197% of their mean size (0.05 eV without RPBE)", "signs": "agree"}, "in_rev-vdW-DF2": {"bonded": "C to 1 Si", "bonds_to_the_slab_Å": {"C1–Si(s)": [1.91]}, "own_bonds_Å": {"C1–H2": 1.1, "C1–H3": 1.1, "C1–C4": 1.53, "C4–H5": 1.1, "C4–H6": 1.1, "C4–H7": 1.1}, "bader_charge_e": -0.61, "bader_charges_e": {"C1": -0.65, "H2": 0.01, "H3": 0.01, "C4": 0.03, "H5": -0.01, "H6": -0.0, "H7": -0.01}, "work_function_eV": {"clean": 4.63, "with_it": 4.41}, "largest_move_of_a_slab_atom_Å": 0.12, "structure_Å": "C1 0.00 0.00 2.03; H2 -0.35 1.01 2.29; H3 1.06 -0.04 2.33; C4 -0.82 -1.07 2.73; H5 -0.47 -2.09 2.48; H6 -0.76 -0.97 3.83; H7 -1.89 -1.02 2.45; Si(s) 0.02 -0.06 0.12"}, "run_times": ["a search for a fragment's poses with the learned potential PET-MAD (91 atoms): 198 s on 16 vCPUs (Intel Xeon).", "relaxations with a learned potential, and not DFT (91 atoms): 11 s on one shared H100.", "rev-vdW-DF2 relaxation of a slab, 5 runs (84 to 91 atoms): 26 to 211 s each on 16 vCPUs (AMD EPYC, Intel Xeon).", "rev-vdW-DF2 single point on a slab, with a search for lower electronic states, 3 runs (84 to 91 atoms): 16 to 301 s each on 16 vCPUs (AMD EPYC, Intel Xeon).", "r²SCAN+rVV10 single point on a slab, with a search for lower electronic states, 2 runs (84 to 91 atoms): 82 to 324 s each on 16 vCPUs (AMD EPYC, Intel Xeon).", "optB88-vdW single point on a slab, with a search for lower electronic states, 2 runs (84 to 91 atoms): 29 to 151 s each on 16 vCPUs (AMD EPYC, Intel Xeon).", "RPBE single point on a slab, with a search for lower electronic states, 2 runs (84 to 91 atoms): 19 to 105 s each on 16 vCPUs (AMD EPYC, Intel Xeon).", "rev-vdW-DF2 force constants of an adsorbate by finite differences in the DFT code, 2 runs (91 atoms): 489 to 694 s each on 16 vCPUs (Intel Xeon)."]}